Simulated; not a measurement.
{"formula": "PrBO3", "space_group": "Pnma", "property": "point defect", "of": {"defect": "interstitial O"}, "method": {"name": "HSE06 supercell at one k-point, with the atoms held where r²SCAN left them after a search in PBEsol, and corrected for its size", "program": "VASP 6.6.1, with our DFT code for the band gap and the permittivities, and pydefect 0.10.1 for the correction"}, "notes": ["Charges from +2 to −2 were calculated, in a supercell of 80 atoms whose images lie 10.1 Å apart. There, at one mean-value k-point, away from Γ, VASP relaxed 16 defect structures with PBEsol, and then, with r²SCAN, the best at each charge that the defect held. A relaxation stops, often at its first step in the second functional, once it is predicted to gain under 4 meV more in the first or 8 meV in the second, and that gain is counted. One that runs out of steps may have up to 50 meV left. The size correction (after Kumagai and Oba) uses a static permittivity of 11.2 to 14.6 by axis.", "Only its likeliest places were calculated, so a lower one may have been missed.", "The remaining notes are on the crystal's structure and ground state.", "Pr is calculated as trivalent, with its 4f electrons held in the core, so their moment and levels are left out. Its PAW file is pslibrary's, regenerated with an added f projector that was set by agreement with VASP.", "Pr's filled 4f level can really lie above the anions' bands, and narrow the gap greatly.", "The gap in r²SCAN is usually too narrow, unless a real 4f level lies inside it."], "caution": "Some of these results are doubtful; see the notes after them.", "values": {"stable_charges": null, "transition_levels": null}, "structure": {"cell": {"a": 5.799, "b": 5.074, "c": 8.178}, "sites": [["Pr", "4c", 0.2428, 0.25, 0.0846], ["B", "4c", 0.0837, 0.25, 0.7384], ["O", "4c", 0.0992, 0.25, 0.5717], ["O", "8d", 0.0878, 0.0167, 0.8234]], "relaxed_in": "r²SCAN", "starting_structure": "a calculated one from the Materials Project"}, "ground_state": {"method": "r²SCAN", "program": "our DFT code", "energy_above_hull_meV_per_atom": 0, "magnetic_order_without_4f_moments": "none"}, "notes_on_the_results": {"notes": ["VASP then ran HSE06 on five of the defect's structures and on the perfect cell, with the atoms held. Those are the states that were stable in r²SCAN or might become so, and the hybrid hasn't tested any other charge. The valence-band top is the perfect cell's highest level, moved by r²SCAN's step from its k-point to the true top, and the gap of 6.3 eV is HSE06's by our DFT code. The 4f electrons of Pr are held in the core, so any band edge, level or trapping that they would bring is left out.", "Its levels in HSE06 aren't settled, since not every run finished soundly.", "Counting from the valence-band top, the study from r²SCAN's energies, in the same gap, has (+2/+1) at 0.09 eV; (+1/0) at 0.95 eV; (0/−2) at 2.36 eV. Not all of that study's levels are settled.", "These further numbers aren't settled. By HSE06's own states, at +1, 0, −1 and −2, (+1/0) lies 0.70 eV above the valence-band top, and (0/−2) lies 2.39 eV above the valence-band top.", "The remaining notes are on the crystal's structure and ground state.", "Only estimates put some other structures of this formula higher, so one may still be lower. They rest on stored DFT results in VASP's r²SCAN, shifted by a fit to the scale of our DFT code's r²SCAN. Only the shift depends on structures that a learned potential relaxed."], "on_the_method": {"known_error": "This sort of defect wasn't checked systematically, but donors' levels deeper than 0.1 eV were 0.3 eV from measured ones on average, and anion vacancies' 0.5 eV."}}, "run_times": {"this_property": ["Our DFT code, r²SCAN single point (20 atoms, 36 k-points): 9 s on 4 vCPUs (AMD EPYC).", "Our DFT code, HSE06 single point with band energies (20 atoms, 24 k-points, bands at 1 k-point): 40 s on 16 vCPUs (AMD EPYC).", "Our DFT code, r²SCAN single point with band energies (20 atoms, 90 k-points, bands at 4 k-points): 12 s on 4 vCPUs (AMD EPYC).", "Our DFT code, r²SCAN DFPT Γ-point phonons, permittivity and Born charges with their ground state (20 atoms, 36 k-points, 144-point k-mesh for the field's response in a reduced basis): 3.3 min on 16 vCPUs (AMD EPYC).", "pydefect, finite-size charge corrections, 19 runs: 2 to 3 s each on 4 vCPUs, summing to 43 s.", "Its runs, timed or not, include those on the perfect crystal, and the semilocal search for the defect's structures."]}}